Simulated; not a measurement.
{"series": "A molecule breaks one of a surface atom's bonds (the proton's relay: none; the surface: Ge(111), with one H on each top Ge atom; the site: 1; the bond: to *Ge (a back bond); the atom's end groups: H₂(OH); the atom's bonds to the solid: 1; the added atom: Ge)", "what_changes": "the etchant", "about": "These values are gathered from the members' own records, and the series may have further members that aren't given here. A pair of members is compared in the methods that have both. The methods disagree on it if two put it in opposite orders, each by more than any stated margin, and it's otherwise too close to tell if one is within that margin. Signs are counted likewise. A percentage is null where the mean size is within the margin. Agreement between methods doesn't show that they're right.", "quantities": [{"quantity": "the barrier from the lowest earlier minimum on the surface to the saddle, in eV", "methods_and_checks": ["Plane-wave PAW DFT on slabs in VASP 6.6.1, with no zero-point terms. A learned potential proposed the structures, r²SCAN+rVV10 converged them, and any other method is a single point on those. Where 17 saddles from the same search were set against experiments, mostly for small molecules on silicon and metals, r²SCAN+rVV10's energy from the gas was off by 0.38 eV on average (70% of their mean size), and too low in 16. Against seven measured activation energies of eliminations from silanes, halodisilanes and germanes in the gas, r²SCAN+rVV10 with zero-point terms was off by 0.18 eV on average (8%), and missed our mark on the changes between like reactions (0.28 eV off, or about 100% of their mean size). On those molecules ωB97M-V (7%) and CCSD(T) (5%) met our marks. The highest step of one atom's removal didn't predict the measured activation energies of eight whole etches of Si and SiO₂, and missed our mark. Three of those, all by halogens or their atoms, had a stage for which no path to a stable product was found, and the other five were off by 0.8 eV on average (about 80%). These checks, and any counts of repeated searches, are from calculations in our DFT code, another code. The quickest 26 of 28 steps that were searched afresh in both codes had the same sort of outcome, though in one a search found only a part of the path. Their r²SCAN+rVV10 barriers and other energies differed by a mean 0.018 eV (under 2%), and by at most 0.05 eV but for two reaction energies (0.13 and 0.28 eV), whose searches probably found different products. The other 2 weren't compared. RPBE has no dispersion term, so can put a state that dispersion binds, as it does a large adsorbed molecule, far too high. The methods' agreement is therefore also counted without it. A value “on a cluster” is a hybrid's on the slab, corrected to the named method on a cluster that is cut from it, and so isn't independent of that hybrid's."], "members": [{"member": "HCl", "r²SCAN+rVV10": 1.56, "CCSD(T) on a cluster": 1.89, "HSE06-D3(BJ)": 1.69, "rev-vdW-DF2": 1.48, "RPBE": 1.76, "ωB97M-V on a cluster": 1.81}, {"member": "HF", "r²SCAN+rVV10": 1.94, "CCSD(T) on a cluster": 2.33, "HSE06-D3(BJ)": 2.15, "rev-vdW-DF2": 1.86, "RPBE": 1.98, "ωB97M-V on a cluster": 2.19}, {"member": "H₂O", "r²SCAN+rVV10": 1.57, "CCSD(T) on a cluster": 1.75, "HSE06-D3(BJ)": 1.6, "rev-vdW-DF2": 1.41, "RPBE": 1.39, "ωB97M-V on a cluster": 1.66}], "agreement": {"margin": 0.03, "all methods but CCSD(T) on a cluster and RPBE and ωB97M-V on a cluster": {"on_each_member's_sign": {"agree": 3, "disagree": 0}, "on_each_pair's_order": {"agree": 2, "disagree": 0, "too_close_to_tell": 1}}, "all methods": {"on_each_member's_sign": {"agree": 3, "disagree": 0}, "on_each_pair's_order": {"agree": 2, "disagree": 0, "too_close_to_tell": 1}}, "HSE06-D3(BJ) against r²SCAN+rVV10": {"on_each_member's_sign": {"agree": 3, "disagree": 0}, "on_each_pair's_order": {"agree": 2, "disagree": 0, "too_close_to_tell": 1}, "mean_difference": 0.123, "mean_absolute_difference_as_percent_of_the_mean_size": 7.3, "mean_absolute_difference_in_changes_between_members_as_percent_of_their_mean_size": 47.4}, "rev-vdW-DF2 against r²SCAN+rVV10": {"on_each_member's_sign": {"agree": 3, "disagree": 0}, "on_each_pair's_order": {"agree": 2, "disagree": 0, "too_close_to_tell": 1}, "mean_difference": -0.107, "mean_absolute_difference_as_percent_of_the_mean_size": 6.3, "mean_absolute_difference_in_changes_between_members_as_percent_of_their_mean_size": 21.1}, "CCSD(T) on a cluster against r²SCAN+rVV10": {"on_each_member's_sign": {"agree": 3, "disagree": 0}, "on_each_pair's_order": {"agree": 2, "disagree": 0, "too_close_to_tell": 1}, "mean_difference": 0.3, "mean_absolute_difference_as_percent_of_the_mean_size": 17.8, "mean_absolute_difference_in_changes_between_members_as_percent_of_their_mean_size": 55.3}, "RPBE against r²SCAN+rVV10": {"on_each_member's_sign": {"agree": 3, "disagree": 0}, "on_each_pair's_order": {"agree": 2, "disagree": 0, "too_close_to_tell": 1}, "mean_difference": 0.02, "mean_absolute_difference_as_percent_of_the_mean_size": 8.3, "mean_absolute_difference_in_changes_between_members_as_percent_of_their_mean_size": 100.0}, "ωB97M-V on a cluster against r²SCAN+rVV10": {"on_each_member's_sign": {"agree": 3, "disagree": 0}, "on_each_pair's_order": {"agree": 2, "disagree": 0, "too_close_to_tell": 1}, "mean_difference": 0.197, "mean_absolute_difference_as_percent_of_the_mean_size": 11.6, "mean_absolute_difference_in_changes_between_members_as_percent_of_their_mean_size": 42.1}}}, {"quantity": "the largest rise on the whole way from the reactants to the products, any desorption included, in eV", "methods_and_checks": ["Plane-wave PAW DFT on slabs in VASP 6.6.1, with no zero-point terms. A learned potential proposed the structures, r²SCAN+rVV10 converged them, and any other method is a single point on those. Where 17 saddles from the same search were set against experiments, mostly for small molecules on silicon and metals, r²SCAN+rVV10's energy from the gas was off by 0.38 eV on average (70% of their mean size), and too low in 16. Against seven measured activation energies of eliminations from silanes, halodisilanes and germanes in the gas, r²SCAN+rVV10 with zero-point terms was off by 0.18 eV on average (8%), and missed our mark on the changes between like reactions (0.28 eV off, or about 100% of their mean size). On those molecules ωB97M-V (7%) and CCSD(T) (5%) met our marks. The highest step of one atom's removal didn't predict the measured activation energies of eight whole etches of Si and SiO₂, and missed our mark. Three of those, all by halogens or their atoms, had a stage for which no path to a stable product was found, and the other five were off by 0.8 eV on average (about 80%). These checks, and any counts of repeated searches, are from calculations in our DFT code, another code. The quickest 26 of 28 steps that were searched afresh in both codes had the same sort of outcome, though in one a search found only a part of the path. Their r²SCAN+rVV10 barriers and other energies differed by a mean 0.018 eV (under 2%), and by at most 0.05 eV but for two reaction energies (0.13 and 0.28 eV), whose searches probably found different products. The other 2 weren't compared. RPBE has no dispersion term, so can put a state that dispersion binds, as it does a large adsorbed molecule, far too high. The methods' agreement is therefore also counted without it. A value “on a cluster” is a hybrid's on the slab, corrected to the named method on a cluster that is cut from it, and so isn't independent of that hybrid's."], "members": [{"member": "HCl", "r²SCAN+rVV10": 1.56, "CCSD(T) on a cluster": 1.89, "HSE06-D3(BJ)": 1.69, "rev-vdW-DF2": 1.48, "RPBE": 1.76, "ωB97M-V on a cluster": 1.81}, {"member": "HF", "r²SCAN+rVV10": 1.94, "CCSD(T) on a cluster": 2.33, "HSE06-D3(BJ)": 2.15, "rev-vdW-DF2": 1.86, "RPBE": 1.98, "ωB97M-V on a cluster": 2.19}, {"member": "H₂O", "r²SCAN+rVV10": 1.57, "CCSD(T) on a cluster": 1.75, "HSE06-D3(BJ)": 1.6, "rev-vdW-DF2": 1.41, "RPBE": 1.39, "ωB97M-V on a cluster": 1.66}], "agreement": {"margin": 0.03, "all methods but CCSD(T) on a cluster and RPBE and ωB97M-V on a cluster": {"on_each_member's_sign": {"agree": 3, "disagree": 0}, "on_each_pair's_order": {"agree": 2, "disagree": 0, "too_close_to_tell": 1}}, "all methods": {"on_each_member's_sign": {"agree": 3, "disagree": 0}, "on_each_pair's_order": {"agree": 2, "disagree": 0, "too_close_to_tell": 1}}, "HSE06-D3(BJ) against r²SCAN+rVV10": {"on_each_member's_sign": {"agree": 3, "disagree": 0}, "on_each_pair's_order": {"agree": 2, "disagree": 0, "too_close_to_tell": 1}, "mean_difference": 0.123, "mean_absolute_difference_as_percent_of_the_mean_size": 7.3, "mean_absolute_difference_in_changes_between_members_as_percent_of_their_mean_size": 47.4}, "rev-vdW-DF2 against r²SCAN+rVV10": {"on_each_member's_sign": {"agree": 3, "disagree": 0}, "on_each_pair's_order": {"agree": 2, "disagree": 0, "too_close_to_tell": 1}, "mean_difference": -0.107, "mean_absolute_difference_as_percent_of_the_mean_size": 6.3, "mean_absolute_difference_in_changes_between_members_as_percent_of_their_mean_size": 21.1}, "CCSD(T) on a cluster against r²SCAN+rVV10": {"on_each_member's_sign": {"agree": 3, "disagree": 0}, "on_each_pair's_order": {"agree": 2, "disagree": 0, "too_close_to_tell": 1}, "mean_difference": 0.3, "mean_absolute_difference_as_percent_of_the_mean_size": 17.8, "mean_absolute_difference_in_changes_between_members_as_percent_of_their_mean_size": 55.3}, "RPBE against r²SCAN+rVV10": {"on_each_member's_sign": {"agree": 3, "disagree": 0}, "on_each_pair's_order": {"agree": 2, "disagree": 0, "too_close_to_tell": 1}, "mean_difference": 0.02, "mean_absolute_difference_as_percent_of_the_mean_size": 8.3, "mean_absolute_difference_in_changes_between_members_as_percent_of_their_mean_size": 100.0}, "ωB97M-V on a cluster against r²SCAN+rVV10": {"on_each_member's_sign": {"agree": 3, "disagree": 0}, "on_each_pair's_order": {"agree": 2, "disagree": 0, "too_close_to_tell": 1}, "mean_difference": 0.197, "mean_absolute_difference_as_percent_of_the_mean_size": 11.6, "mean_absolute_difference_in_changes_between_members_as_percent_of_their_mean_size": 42.1}}}, {"quantity": "the saddle's energy from the gas, in eV", "methods_and_checks": ["Plane-wave PAW DFT on slabs in VASP 6.6.1, with no zero-point terms. A learned potential proposed the structures, r²SCAN+rVV10 converged them, and any other method is a single point on those. Where 17 saddles from the same search were set against experiments, mostly for small molecules on silicon and metals, r²SCAN+rVV10's energy from the gas was off by 0.38 eV on average (70% of their mean size), and too low in 16. Against seven measured activation energies of eliminations from silanes, halodisilanes and germanes in the gas, r²SCAN+rVV10 with zero-point terms was off by 0.18 eV on average (8%), and missed our mark on the changes between like reactions (0.28 eV off, or about 100% of their mean size). On those molecules ωB97M-V (7%) and CCSD(T) (5%) met our marks. The highest step of one atom's removal didn't predict the measured activation energies of eight whole etches of Si and SiO₂, and missed our mark. Three of those, all by halogens or their atoms, had a stage for which no path to a stable product was found, and the other five were off by 0.8 eV on average (about 80%). These checks, and any counts of repeated searches, are from calculations in our DFT code, another code. The quickest 26 of 28 steps that were searched afresh in both codes had the same sort of outcome, though in one a search found only a part of the path. Their r²SCAN+rVV10 barriers and other energies differed by a mean 0.018 eV (under 2%), and by at most 0.05 eV but for two reaction energies (0.13 and 0.28 eV), whose searches probably found different products. The other 2 weren't compared. RPBE has no dispersion term, so can put a state that dispersion binds, as it does a large adsorbed molecule, far too high. The methods' agreement is therefore also counted without it. A value “on a cluster” is a hybrid's on the slab, corrected to the named method on a cluster that is cut from it, and so isn't independent of that hybrid's."], "members": [{"member": "HCl", "CCSD(T) on a cluster": 1.54, "HSE06-D3(BJ)": 1.26, "rev-vdW-DF2": 1.08, "RPBE": 1.63, "ωB97M-V on a cluster": 1.44}, {"member": "HF", "r²SCAN+rVV10": 1.39, "CCSD(T) on a cluster": 1.88, "HSE06-D3(BJ)": 1.64, "rev-vdW-DF2": 1.34, "RPBE": 1.69, "ωB97M-V on a cluster": 1.7}, {"member": "H₂O", "r²SCAN+rVV10": 1.21, "CCSD(T) on a cluster": 1.47, "HSE06-D3(BJ)": 1.3, "rev-vdW-DF2": 1.1, "RPBE": 1.41, "ωB97M-V on a cluster": 1.37}]}, {"quantity": "the adsorption energy, in eV", "methods_and_checks": ["Plane-wave PAW DFT on slabs in VASP 6.6.1, with no zero-point terms. A learned potential proposed the structures, r²SCAN+rVV10 converged them, and any other method is a single point on those. Where 17 saddles from the same search were set against experiments, mostly for small molecules on silicon and metals, r²SCAN+rVV10's energy from the gas was off by 0.38 eV on average (70% of their mean size), and too low in 16. Against seven measured activation energies of eliminations from silanes, halodisilanes and germanes in the gas, r²SCAN+rVV10 with zero-point terms was off by 0.18 eV on average (8%), and missed our mark on the changes between like reactions (0.28 eV off, or about 100% of their mean size). On those molecules ωB97M-V (7%) and CCSD(T) (5%) met our marks. The highest step of one atom's removal didn't predict the measured activation energies of eight whole etches of Si and SiO₂, and missed our mark. Three of those, all by halogens or their atoms, had a stage for which no path to a stable product was found, and the other five were off by 0.8 eV on average (about 80%). These checks, and any counts of repeated searches, are from calculations in our DFT code, another code. The quickest 26 of 28 steps that were searched afresh in both codes had the same sort of outcome, though in one a search found only a part of the path. Their r²SCAN+rVV10 barriers and other energies differed by a mean 0.018 eV (under 2%), and by at most 0.05 eV but for two reaction energies (0.13 and 0.28 eV), whose searches probably found different products. The other 2 weren't compared. RPBE has no dispersion term, so can put a state that dispersion binds, as it does a large adsorbed molecule, far too high. The methods' agreement is therefore also counted without it. A value “on a cluster” is a hybrid's on the slab, corrected to the named method on a cluster that is cut from it, and so isn't independent of that hybrid's."], "members": [{"member": "HCl", "r²SCAN+rVV10": -0.41, "CCSD(T) on a cluster": -0.35, "HSE06-D3(BJ)": -0.42, "rev-vdW-DF2": -0.4, "RPBE": -0.12, "ωB97M-V on a cluster": -0.37}, {"member": "HF", "r²SCAN+rVV10": -0.55, "CCSD(T) on a cluster": -0.45, "HSE06-D3(BJ)": -0.51, "rev-vdW-DF2": -0.52, "RPBE": -0.29, "ωB97M-V on a cluster": -0.49}, {"member": "H₂O", "r²SCAN+rVV10": -0.36, "CCSD(T) on a cluster": -0.28, "HSE06-D3(BJ)": -0.3, "rev-vdW-DF2": -0.31, "RPBE": 0.02, "ωB97M-V on a cluster": -0.29}], "agreement": {"margin": 0.03, "all methods but CCSD(T) on a cluster and RPBE and ωB97M-V on a cluster": {"on_each_member's_sign": {"agree": 3, "disagree": 0}, "on_each_pair's_order": {"agree": 3, "disagree": 0}}, "all methods": {"on_each_member's_sign": {"agree": 2, "disagree": 0, "too_close_to_tell": 1}, "on_each_pair's_order": {"agree": 3, "disagree": 0}}, "HSE06-D3(BJ) against r²SCAN+rVV10": {"on_each_member's_sign": {"agree": 3, "disagree": 0}, "on_each_pair's_order": {"agree": 3, "disagree": 0}, "mean_difference": 0.03, "mean_absolute_difference_as_percent_of_the_mean_size": 8.3, "mean_absolute_difference_in_changes_between_members_as_percent_of_their_mean_size": 36.8}, "rev-vdW-DF2 against r²SCAN+rVV10": {"on_each_member's_sign": {"agree": 3, "disagree": 0}, "on_each_pair's_order": {"agree": 3, "disagree": 0}, "mean_difference": 0.03, "mean_absolute_difference_as_percent_of_the_mean_size": 6.8, "mean_absolute_difference_in_changes_between_members_as_percent_of_their_mean_size": 21.1}, "CCSD(T) on a cluster against r²SCAN+rVV10": {"on_each_member's_sign": {"agree": 3, "disagree": 0}, "on_each_pair's_order": {"agree": 3, "disagree": 0}, "mean_difference": 0.08, "mean_absolute_difference_as_percent_of_the_mean_size": 18.2, "mean_absolute_difference_in_changes_between_members_as_percent_of_their_mean_size": 21.1}, "RPBE against r²SCAN+rVV10": {"on_each_member's_sign": {"agree": 2, "disagree": 0, "too_close_to_tell": 1}, "on_each_pair's_order": {"agree": 3, "disagree": 0}, "mean_difference": 0.31, "mean_absolute_difference_as_percent_of_the_mean_size": 70.5, "mean_absolute_difference_in_changes_between_members_as_percent_of_their_mean_size": 63.2}, "ωB97M-V on a cluster against r²SCAN+rVV10": {"on_each_member's_sign": {"agree": 3, "disagree": 0}, "on_each_pair's_order": {"agree": 3, "disagree": 0}, "mean_difference": 0.0567, "mean_absolute_difference_as_percent_of_the_mean_size": 12.9, "mean_absolute_difference_in_changes_between_members_as_percent_of_their_mean_size": 15.8}}}, {"quantity": "the reaction energy, in eV", "methods_and_checks": ["Plane-wave PAW DFT on slabs in VASP 6.6.1, with no zero-point terms. A learned potential proposed the structures, r²SCAN+rVV10 converged them, and any other method is a single point on those. Where 17 saddles from the same search were set against experiments, mostly for small molecules on silicon and metals, r²SCAN+rVV10's energy from the gas was off by 0.38 eV on average (70% of their mean size), and too low in 16. Against seven measured activation energies of eliminations from silanes, halodisilanes and germanes in the gas, r²SCAN+rVV10 with zero-point terms was off by 0.18 eV on average (8%), and missed our mark on the changes between like reactions (0.28 eV off, or about 100% of their mean size). On those molecules ωB97M-V (7%) and CCSD(T) (5%) met our marks. The highest step of one atom's removal didn't predict the measured activation energies of eight whole etches of Si and SiO₂, and missed our mark. Three of those, all by halogens or their atoms, had a stage for which no path to a stable product was found, and the other five were off by 0.8 eV on average (about 80%). These checks, and any counts of repeated searches, are from calculations in our DFT code, another code. The quickest 26 of 28 steps that were searched afresh in both codes had the same sort of outcome, though in one a search found only a part of the path. Their r²SCAN+rVV10 barriers and other energies differed by a mean 0.018 eV (under 2%), and by at most 0.05 eV but for two reaction energies (0.13 and 0.28 eV), whose searches probably found different products. The other 2 weren't compared. RPBE has no dispersion term, so can put a state that dispersion binds, as it does a large adsorbed molecule, far too high. The methods' agreement is therefore also counted without it. A value “on a cluster” is a hybrid's on the slab, corrected to the named method on a cluster that is cut from it, and so isn't independent of that hybrid's."], "members": [{"member": "HCl", "r²SCAN+rVV10": -0.19, "CCSD(T) on a cluster": -0.08, "HSE06-D3(BJ)": -0.04, "rev-vdW-DF2": -0.13, "RPBE": -0.43, "ωB97M-V on a cluster": -0.14}, {"member": "HF", "r²SCAN+rVV10": -0.08, "CCSD(T) on a cluster": 0.02, "HSE06-D3(BJ)": 0.13, "rev-vdW-DF2": -0.04, "RPBE": -0.34, "ωB97M-V on a cluster": -0.05}, {"member": "H₂O", "r²SCAN+rVV10": 0.28, "CCSD(T) on a cluster": 0.34, "HSE06-D3(BJ)": 0.47, "rev-vdW-DF2": 0.32, "RPBE": 0.05, "ωB97M-V on a cluster": 0.32}], "agreement": {"margin": 0.03, "all methods but CCSD(T) on a cluster and RPBE and ωB97M-V on a cluster": {"on_each_member's_sign": {"agree": 2, "disagree": 1}, "on_each_pair's_order": {"agree": 3, "disagree": 0}}, "all methods": {"on_each_member's_sign": {"agree": 2, "disagree": 1}, "on_each_pair's_order": {"agree": 3, "disagree": 0}}, "HSE06-D3(BJ) against r²SCAN+rVV10": {"on_each_member's_sign": {"agree": 2, "disagree": 1}, "on_each_pair's_order": {"agree": 3, "disagree": 0}, "mean_difference": 0.183, "mean_absolute_difference_as_percent_of_the_mean_size": 100.0, "mean_absolute_difference_in_changes_between_members_as_percent_of_their_mean_size": 12.8}, "rev-vdW-DF2 against r²SCAN+rVV10": {"on_each_member's_sign": {"agree": 3, "disagree": 0}, "on_each_pair's_order": {"agree": 3, "disagree": 0}, "mean_difference": 0.0467, "mean_absolute_difference_as_percent_of_the_mean_size": 25.5, "mean_absolute_difference_in_changes_between_members_as_percent_of_their_mean_size": 4.3}, "CCSD(T) on a cluster against r²SCAN+rVV10": {"on_each_member's_sign": {"agree": 2, "disagree": 0, "too_close_to_tell": 1}, "on_each_pair's_order": {"agree": 3, "disagree": 0}, "mean_difference": 0.09, "mean_absolute_difference_as_percent_of_the_mean_size": 49.1, "mean_absolute_difference_in_changes_between_members_as_percent_of_their_mean_size": 10.6}, "RPBE against r²SCAN+rVV10": {"on_each_member's_sign": {"agree": 3, "disagree": 0}, "on_each_pair's_order": {"agree": 3, "disagree": 0}, "mean_difference": -0.243, "mean_absolute_difference_as_percent_of_the_mean_size": 132.7, "mean_absolute_difference_in_changes_between_members_as_percent_of_their_mean_size": 6.4}, "ωB97M-V on a cluster against r²SCAN+rVV10": {"on_each_member's_sign": {"agree": 3, "disagree": 0}, "on_each_pair's_order": {"agree": 3, "disagree": 0}, "mean_difference": 0.04, "mean_absolute_difference_as_percent_of_the_mean_size": 21.8, "mean_absolute_difference_in_changes_between_members_as_percent_of_their_mean_size": 4.3}}}]}